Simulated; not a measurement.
{"formula": "BiSn3Te6", "space_group": "P2_1/m", "property": "plasma frequency and Fermi velocity", "method": {"name": "r²SCAN+rVV10", "program": "The DFT code and BoltzTraP2 26.3.1", "known_error": "In our tests on 28 metals, its plasma frequencies missed the measured ones by 13% in the median and were mostly too high, most of all in the magnets Fe and FeSn, at 1.7 and 2.6 times the measured."}, "notes": ["BoltzTraP2 interpolated the bands from 240 irreducible k-points. The sums over the Fermi surface are at 300 K, without spin–orbit coupling. The plasma frequency is Drude's, unscreened. All electrons are taken to have one mean free path λ, which isn't calculated. Correlations that make electrons heavier are left out."], "values": {"plasma_frequency_eV": 1.56, "rms_fermi_velocity_1e5_m_per_s": 3.68, "resistivity_times_mean_free_path_1e-16_ohm_m2": 77.9, "lowest_plasma_frequency_eV": 1.01, "highest_plasma_frequency_eV": 2.25, "resistivity_times_mean_free_path_along_best_axis_1e-16_ohm_m2": 39.3, "resistivity_times_mean_free_path_along_worst_axis_1e-16_ohm_m2": 163}, "structure": {"cell": {"a": 10.53, "b": 4.24, "c": 15.308, "beta": 92.93}, "sites": [["Bi", "2e", 0.1514, 0.25, 0.425], ["Sn", "2e", 0.3773, 0.25, 0.9176], ["Sn", "2e", 0.6237, 0.25, 0.7389], ["Sn", "2e", 0.8901, 0.25, 0.2264], ["Te", "2e", 0.0796, 0.25, 0.6228], ["Te", "2e", 0.0993, 0.25, 0.9084], ["Te", "2e", 0.1834, 0.25, 0.2258], ["Te", "2e", 0.6027, 0.25, 0.2307], ["Te", "2e", 0.6438, 0.25, 0.547], ["Te", "2e", 0.6571, 0.25, 0.95]], "relaxed_in": "r²SCAN+rVV10", "starting_structure": "a calculated one from the Alexandria database"}, "ground_state": {"method": "r²SCAN+rVV10", "program": "dft", "energy_above_hull_meV_per_atom": 44, "magnetic_order": "none"}, "notes_on_the_results": {"notes": ["The plasma frequency is 2.25 eV along b, 1.10 at 4° from [101] and 1.01 at 17° from [10−1], with a root mean square of 1.56. On their own k-mesh, these sums have 0.23 states per eV and atom at the Fermi level.", "The resistivity times λ is 39.3 × 10⁻¹⁶ Ω m² along b, 144 at 16° from [101] and 163 at 5° from [10−1], with a harmonic mean of 77.9."]}, "run_times": {"this_property": ["r²SCAN+rVV10 single point with band energies, 5 runs (20 atoms, 60 k-points): from 16 s (bands at 35 k-points) to 3.7 min (bands at 320 k-points) on 16 vCPUs, summing to 9.5 min.", "BoltzTraP2, band interpolation and Boltzmann transport, 3 runs (20 atoms, 6 bands): from 2 s (35 irreducible k-points) to 4 s (240 irreducible k-points) on 4 vCPUs (AMD EPYC), summing to 8 s.", "Together these used 2.5 vCPU-hours."]}}